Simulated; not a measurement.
{"material": "amorphous HfO₂ on monolayer MoSe₂", "family": "amorphous insulators on monolayer channels", "design": {"channel": "MoSe2", "host": "Hf", "guest": null, "share": 0.3, "nitrogen": 0}, "what": "one periodic stack of amorphous HfO₂ and monolayer MoSe₂, with two interfaces", "formula": "Hf39Mo12H8O82Se24", "method": "A stack is periodic, with one perfect trigonal prismatic sheet of 12 formula units between the two faces of a film of the insulator. The film was melted and quenched alone by the learned potential PET-MAD, with every mass set to 25 u, and four hydrogens on each face, which extra anions balance (two H₂O in an oxide). Restraints kept it within 21 Å, the anions apart, and each hydrogen on an anion near its face. That potential, with D3's dispersion, laid the sheet on the film and set the stack's height. Then r²SCAN+rVV10 relaxed its atoms for up to about eight steps at Γ, and r²SCAN at one other k-point lined up the sheet and the film's middle by the potentials at their atoms. The insulator's edges are medians over 6 cells of the glass alone, which PET-MAD quenched and r²SCAN relaxed. They are from PBE0 with 1/ε∞ of exact exchange, in one snapshot of PET-MAD's zero-point and 300 K vibrations. The sheet is cut from the 2H crystal, as r²SCAN+rVV10 relaxes that. Its edges are the free sheet's in HSE06, each moved as spin–orbit coupling moves r²SCAN's. The code is our DFT code, but for the crystal, the spin–orbit shifts and the glass's ε∞, which are VASP's.", "check_against_measurements": {"summary": "This method failed its check, against 20 barriers for holes by photoemission on MoS₂ and WS₂ of one or more layers. A change of insulator was 1.31 eV off (root mean square), where 0.5 was allowed and predicting no change gives 1.28. The values were 1.0 eV off, and the worst, one each of TiO₂ and ZnO, 2.5 eV. Three changes of channel on silica were 0.95 eV off, against 0.57. Six conduction edges by internal photoemission were from 0.4 eV too low to 1.4 eV too high. These figures are from before hydrogen was tethered to the anions in the melt. The channel's gap, which the barrier for electrons subtracts, is unchecked, as are the density, the permittivity and the bonds.", "properties": {}}, "caveats": ["The barriers rest on the dipoles of the film's faces, which the potential and the assumed amount of hydrogen set, and the standard errors leave that out. The potential feels no long-range field, and nothing keeps a film unpolarised. So a stack's barriers are for the film's middle, between faces whose own can differ by 2 eV. An insulator that is grown on a sheet may meet it quite differently, and its screening of the sheet's gap isn't included.", "A stack has a gap if r²SCAN gives it over 0.3 eV at its one k-point. The others are averaged in, and the mean is unsound if they are the majority.", "By our own rule, a cell is partly crystallised if its cations' strongest Bragg peak is over half a perfect crystal's. Glassy ones have 0.15 to 0.4 of it, and some lie between.", "The hybrid's gaps of these glasses can miss those of real films by about 2 eV either way. Silica's is 9.9 eV against a measured 8.9 (Afanas'ev and Stesmans, 2000).", "The quick quench leaves defects in some films, such as molecules of water, or silicon with under four anions."], "this_stack": {"electron_barrier_ev": 1.811, "hole_barrier_ev": 2.623, "r2scan_gap_at_one_k_point_ev": 1.996}, "mean_of_all_stacks": {"electron_barrier_ev": 1.911, "hole_barrier_ev": 2.522, "percent_with_a_gap": 100.0}, "partly_crystallised": false, "strongest_bragg_peak_of_the_cations": 0.464, "closest_pair_across_without_hydrogen": {"atoms": "Se–O", "angstrom": 2.92}, "hydrogens_on_no_anion": 0, "quench_ps": 13.8, "structure_from_learned_potential": {"lattice_angstrom": [[11.46, 0.0, 0.0], [-5.73, 9.924, 0.0], [0.0, 0.0, 26.825]], "sites_fractional": [["Mo", 0.1755, 0.6771, 0.0715], ["Se", 0.8411, 0.3436, 0.0095], ["Se", 0.843, 0.3439, 0.1321], ["Mo", 0.3422, 0.0107, 0.0718], ["Se", 0.0092, 0.6776, 0.0097], ["Se", 0.0087, 0.6769, 0.1331], ["Mo", 0.1758, 0.1776, 0.0712], ["Se", 0.8422, 0.8444, 0.0101], ["Se", 0.8425, 0.8439, 0.1334], ["Mo", 0.3429, 0.5113, 0.0707], ["Se", 0.0083, 0.1759, 0.0094], ["Se", 0.0097, 0.1784, 0.133], ["Mo", 0.5077, 0.843, 0.0723], ["Se", 0.1755, 0.5111, 0.0092], ["Se", 0.1754, 0.5093, 0.1321], ["Mo", 0.5098, 0.3442, 0.0712], ["Se", 0.1757, 0.0103, 0.0099], ["Se", 0.1752, 0.0112, 0.133], ["Mo", 0.6754, 0.6775, 0.0716], ["Se", 0.3428, 0.3439, 0.0094], ["Se", 0.3436, 0.3454, 0.1319], ["Mo", 0.8429, 0.0108, 0.072], ["Se", 0.5099, 0.679, 0.0097], ["Se", 0.5082, 0.6763, 0.1333], ["Mo", 0.6745, 0.1782, 0.0718], ["Se", 0.3427, 0.8441, 0.0101], ["Se", 0.3407, 0.8434, 0.1337], ["Mo", 0.8422, 0.5105, 0.0712], ["Se", 0.5083, 0.1769, 0.0098], ["Se", 0.5079, 0.1778, 0.1334], ["Mo", 0.009, 0.8439, 0.0716], ["Se", 0.6759, 0.5114, 0.0096], ["Se", 0.6758, 0.5105, 0.133], ["Mo", 0.0089, 0.3434, 0.0707], ["Se", 0.675, 0.011, 0.0117], ["Se", 0.6753, 0.0111, 0.1336], ["O", 0.3606, 0.8405, 0.2907], ["O", 0.6216, 0.5433, 0.7131], ["O", 0.7328, 0.1408, 0.6917], ["Hf", 0.9618, 0.4055, 0.5513], ["Hf", 0.8809, 0.1907, 0.7583], ["Hf", 0.8617, 0.8653, 0.5725], ["Hf", 0.2176, 0.1921, 0.303], ["O", 0.9638, 0.9042, 0.3918], ["O", 0.0152, 0.5769, 0.4207], ["Hf", 0.2861, 0.0412, 0.7242], ["O", 0.9129, 0.5761, 0.5209], ["O", 0.1849, 0.6293, 0.2436], ["O", 0.6653, 0.9562, 0.4509], ["Hf", 0.1761, 0.6541, 0.3159], ["O", 0.3287, 0.3312, 0.4899], ["Hf", 0.0018, 0.9597, 0.6937], ["O", 0.0626, 0.924, 0.5679], ["O", 0.9013, 0.531, 0.6991], ["O", 0.2, 0.222, 0.3859], ["O", 0.4287, 0.6041, 0.4424], ["Hf", 0.0549, 0.503, 0.67], ["O", 0.6532, 0.452, 0.4868], ["Hf", 0.7875, 0.5942, 0.6738], ["Hf", 0.5035, 0.6514, 0.5971], ["O", 0.9169, 0.1198, 0.8193], ["O", 0.1026, 0.5786, 0.5987], ["O", 0.7425, 0.3389, 0.558], ["Hf", 0.2693, 0.0453, 0.5834], ["O", 0.4627, 0.1592, 0.6102], ["O", 0.8066, 0.9724, 0.5276], ["Hf", 0.3841, 0.7648, 0.7012], ["O", 0.8771, 0.7969, 0.5012], ["O", 0.5181, 0.048, 0.503], ["Hf", 0.5284, 0.2854, 0.3706], ["O", 0.9039, 0.0602, 0.7151], ["O", 0.4189, 0.9588, 0.7183], ["Hf", 0.6834, 0.6186, 0.3599], ["O", 0.1912, 0.6712, 0.7044], ["O", 0.8422, 0.6824, 0.6016], ["Hf", 0.6871, 0.2428, 0.6262], ["Hf", 0.8573, 0.9442, 0.4565], ["Hf", 0.3675, 0.9794, 0.3393], ["O", 0.0361, 0.3711, 0.7371], ["O", 0.6631, 0.9376, 0.347], ["Hf", 0.0317, 0.2773, 0.36], ["Hf", 0.4954, 0.4965, 0.4809], ["Hf", 0.7428, 0.9575, 0.833], ["O", 0.2762, 0.2206, 0.6039], ["O", 0.0027, 0.1108, 0.313], ["O", 0.1785, 0.9773, 0.6592], ["O", 0.3848, 0.7221, 0.629], ["O", 0.8408, 0.4043, 0.2454], ["Hf", 0.0109, 0.7527, 0.3898], ["O", 0.6163, 0.8545, 0.6975], ["Hf", 0.2772, 0.6903, 0.5541], ["Hf", 0.8169, 0.4478, 0.453], ["O", 0.1266, 0.8451, 0.4546], ["Hf", 0.6884, 0.1003, 0.3899], ["O", 0.8897, 0.3514, 0.6286], ["O", 0.4371, 0.134, 0.7847], ["O", 0.7048, 0.7787, 0.4082], ["O", 0.4922, 0.7892, 0.5434], ["O", 0.2075, 0.372, 0.3159], ["Hf", 0.8591, 0.4314, 0.3163], ["Hf", 0.5215, 0.7793, 0.3971], ["O", 0.5125, 0.6287, 0.3465], ["O", 0.9318, 0.0058, 0.6279], ["O", 0.2933, 0.0731, 0.5077], ["O", 0.5878, 0.2552, 0.6918], ["Hf", 0.7299, 0.512, 0.5561], ["O", 0.1125, 0.9818, 0.7536], ["O", 0.471, 0.9426, 0.4003], ["O", 0.6785, 0.2809, 0.4156], ["Hf", 0.2264, 0.1594, 0.4534], ["O", 0.3192, 0.7651, 0.4719], ["O", 0.2373, 0.847, 0.5536], ["O", 0.4099, 0.3303, 0.327], ["Hf", 0.622, 0.7082, 0.7387], ["O", 0.6641, 0.9246, 0.898], ["O", 0.1646, 0.4092, 0.6569], ["O", 0.6597, 0.4332, 0.626], ["O", 0.1607, 0.4069, 0.4131], ["O", 0.337, 0.2255, 0.7089], ["Hf", 0.849, 0.9416, 0.3427], ["Hf", 0.3441, 0.4544, 0.3709], ["O", 0.0443, 0.0746, 0.4754], ["O", 0.3309, 0.5351, 0.5559], ["O", 0.7953, 0.7626, 0.3132], ["O", 0.0496, 0.2979, 0.5605], ["O", 0.1337, 0.5482, 0.5096], ["O", 0.8919, 0.3431, 0.4807], ["O", 0.217, 0.2054, 0.2304], ["O", 0.7092, 0.7906, 0.8017], ["Hf", 0.6266, 0.9729, 0.5277], ["Hf", 0.3548, 0.9586, 0.4636], ["Hf", 0.7559, 0.9955, 0.654], ["O", 0.8797, 0.0931, 0.4003], ["Hf", 0.4552, 0.3147, 0.6521], ["Hf", 0.1879, 0.584, 0.4382], ["O", 0.8409, 0.7823, 0.701], ["O", 0.6875, 0.8163, 0.6108], ["O", 0.5571, 0.1426, 0.3363], ["Hf", 0.044, 0.7802, 0.5199], ["O", 0.307, 0.6457, 0.3698], ["O", 0.4351, 0.4757, 0.6332], ["O", 0.9847, 0.6395, 0.3233], ["O", 0.2029, 0.8112, 0.3656], ["O", 0.8356, 0.2517, 0.347], ["O", 0.4321, 0.6565, 0.7453], ["O", 0.3653, 0.1061, 0.4098], ["O", 0.0471, 0.4561, 0.3293], ["O", 0.6797, 0.067, 0.5983], ["O", 0.6908, 0.445, 0.3344], ["O", 0.597, 0.5889, 0.5458], ["O", 0.6728, 0.0403, 0.7859], ["Hf", 0.5916, 0.1326, 0.7437], ["O", 0.5142, 0.4441, 0.4081], ["O", 0.8192, 0.613, 0.4091], ["Hf", 0.2189, 0.3624, 0.5961], ["O", 0.2598, 0.0456, 0.3081], ["O", 0.7743, 0.2968, 0.7731], ["H", 0.3861, 0.8373, 0.2568], ["H", 0.1222, 0.5446, 0.2286], ["H", 0.1953, 0.2662, 0.2138], ["H", 0.7802, 0.4125, 0.2229], ["H", 0.1147, 0.3678, 0.7247], ["H", 0.8104, 0.3824, 0.7555], ["H", 0.4447, 0.2172, 0.796], ["H", 0.6541, 0.9442, 0.9321]]}, "structure_after_r2scan": {"lattice_angstrom": [[11.46, 0.0, 0.0], [-5.73, 9.924, 0.0], [0.0, 0.0, 26.825]], "sites_fractional": [["Mo", 0.1992, 0.6126, 0.0846], ["Se", 0.8656, 0.2772, 0.0226], ["Se", 0.8665, 0.278, 0.1467], ["Mo", 0.3664, 0.9449, 0.0851], ["Se", 0.0327, 0.6118, 0.0225], ["Se", 0.0317, 0.6117, 0.1462], ["Mo", 0.1997, 0.1119, 0.085], ["Se", 0.8658, 0.778, 0.0227], ["Se", 0.8663, 0.7783, 0.147], ["Mo", 0.3668, 0.4445, 0.0848], ["Se", 0.0329, 0.1109, 0.0227], ["Se", 0.0322, 0.1107, 0.1467], ["Mo", 0.5318, 0.7773, 0.0854], ["Se", 0.1996, 0.4449, 0.0229], ["Se", 0.1991, 0.4459, 0.1456], ["Mo", 0.533, 0.2778, 0.0845], ["Se", 0.2, 0.9451, 0.0231], ["Se", 0.1991, 0.9448, 0.147], ["Mo", 0.6996, 0.612, 0.0849], ["Se", 0.3663, 0.2779, 0.0227], ["Se", 0.3676, 0.2779, 0.1465], ["Mo", 0.8664, 0.9444, 0.0848], ["Se", 0.5328, 0.6117, 0.0231], ["Se", 0.5326, 0.6107, 0.1472], ["Mo", 0.6993, 0.1117, 0.0851], ["Se", 0.3665, 0.7787, 0.023], ["Se", 0.3653, 0.7779, 0.1473], ["Mo", 0.8662, 0.4444, 0.0844], ["Se", 0.5328, 0.1109, 0.0229], ["Se", 0.5329, 0.1118, 0.1471], ["Mo", 0.0323, 0.7782, 0.0847], ["Se", 0.6995, 0.4452, 0.0228], ["Se", 0.6998, 0.4448, 0.1466], ["Mo", 0.0321, 0.2771, 0.0846], ["Se", 0.6986, 0.9441, 0.0238], ["Se", 0.6997, 0.9447, 0.147], ["O", 0.3395, 0.8512, 0.2849], ["O", 0.6114, 0.5534, 0.7113], ["O", 0.7205, 0.1466, 0.6864], ["Hf", 0.9575, 0.4302, 0.547], ["Hf", 0.8692, 0.1974, 0.7519], ["Hf", 0.8544, 0.8705, 0.5653], ["Hf", 0.2012, 0.2172, 0.3026], ["O", 0.958, 0.9304, 0.3845], ["O", 0.0195, 0.6667, 0.4388], ["Hf", 0.2755, 0.0459, 0.7177], ["O", 0.9045, 0.5965, 0.5227], ["O", 0.1596, 0.5962, 0.2509], ["O", 0.6507, 0.9623, 0.445], ["Hf", 0.1678, 0.6686, 0.3174], ["O", 0.3247, 0.341, 0.4801], ["Hf", 0.992, 0.9678, 0.6883], ["O", 0.0545, 0.9293, 0.5585], ["O", 0.8913, 0.5412, 0.6959], ["O", 0.1813, 0.2338, 0.3829], ["O", 0.4403, 0.6312, 0.44], ["Hf", 0.046, 0.5135, 0.6673], ["O", 0.6491, 0.4671, 0.4828], ["Hf", 0.7744, 0.6021, 0.6716], ["Hf", 0.4954, 0.6616, 0.5928], ["O", 0.9087, 0.128, 0.8122], ["O", 0.0948, 0.5936, 0.5969], ["O", 0.74, 0.351, 0.5521], ["Hf", 0.2615, 0.0576, 0.577], ["O", 0.4528, 0.1661, 0.6057], ["O", 0.7926, 0.9754, 0.5213], ["Hf", 0.3776, 0.775, 0.6983], ["O", 0.8736, 0.8082, 0.491], ["O", 0.5217, 0.0685, 0.4945], ["Hf", 0.5186, 0.3136, 0.362], ["O", 0.897, 0.072, 0.7074], ["O", 0.4111, 0.9675, 0.7136], ["Hf", 0.672, 0.6425, 0.3486], ["O", 0.1848, 0.6815, 0.7012], ["O", 0.8201, 0.6909, 0.6002], ["Hf", 0.6806, 0.2532, 0.6217], ["Hf", 0.8474, 0.9582, 0.4507], ["Hf", 0.3635, 0.0058, 0.3314], ["O", 0.0253, 0.38, 0.7327], ["O", 0.6567, 0.9642, 0.3395], ["Hf", 0.0252, 0.2998, 0.3683], ["Hf", 0.4897, 0.5085, 0.4759], ["Hf", 0.7349, 0.9749, 0.8308], ["O", 0.2672, 0.2323, 0.5976], ["O", 0.9929, 0.1339, 0.3112], ["O", 0.1673, 0.9848, 0.6527], ["O", 0.3773, 0.7329, 0.6258], ["O", 0.8606, 0.4269, 0.2583], ["Hf", 0.0116, 0.7892, 0.3836], ["O", 0.6097, 0.8618, 0.692], ["Hf", 0.27, 0.707, 0.5545], ["Hf", 0.8175, 0.4923, 0.4487], ["O", 0.1388, 0.9198, 0.4456], ["Hf", 0.6822, 0.1194, 0.3806], ["O", 0.8826, 0.3653, 0.6244], ["O", 0.4243, 0.1418, 0.7789], ["O", 0.7045, 0.8038, 0.3976], ["O", 0.4782, 0.8027, 0.5386], ["O", 0.1824, 0.4005, 0.3205], ["Hf", 0.8405, 0.4564, 0.3284], ["Hf", 0.5108, 0.7992, 0.396], ["O", 0.5005, 0.6523, 0.3418], ["O", 0.9226, 0.0082, 0.621], ["O", 0.302, 0.101, 0.5042], ["O", 0.5777, 0.2636, 0.6868], ["Hf", 0.7198, 0.5224, 0.5541], ["O", 0.1027, 0.9865, 0.7475], ["O", 0.4678, 0.9677, 0.3922], ["O", 0.7014, 0.345, 0.3975], ["Hf", 0.2115, 0.1591, 0.448], ["O", 0.3069, 0.7848, 0.459], ["O", 0.2349, 0.864, 0.5444], ["O", 0.3923, 0.3607, 0.3252], ["Hf", 0.6154, 0.7209, 0.7363], ["O", 0.6759, 0.9652, 0.8982], ["O", 0.1565, 0.4206, 0.6517], ["O", 0.6513, 0.4388, 0.6226], ["O", 0.1687, 0.4282, 0.4194], ["O", 0.3243, 0.2302, 0.7026], ["Hf", 0.8378, 0.9632, 0.3362], ["Hf", 0.3364, 0.4818, 0.3709], ["O", 0.0314, 0.0942, 0.4711], ["O", 0.3223, 0.5483, 0.5522], ["O", 0.7874, 0.7898, 0.3033], ["O", 0.0419, 0.3193, 0.5539], ["O", 0.1319, 0.5768, 0.5079], ["O", 0.9118, 0.3968, 0.4683], ["O", 0.2139, 0.2775, 0.2335], ["O", 0.6985, 0.8068, 0.7996], ["Hf", 0.6172, 0.983, 0.5229], ["Hf", 0.356, 0.9816, 0.4558], ["Hf", 0.7476, 0.0029, 0.6476], ["O", 0.8663, 0.1107, 0.3981], ["Hf", 0.4439, 0.3212, 0.6469], ["Hf", 0.158, 0.5952, 0.4345], ["O", 0.8302, 0.792, 0.6981], ["O", 0.6779, 0.8303, 0.603], ["O", 0.554, 0.1679, 0.33], ["Hf", 0.0479, 0.7985, 0.5057], ["O", 0.2981, 0.6628, 0.3704], ["O", 0.4296, 0.4865, 0.628], ["O", 0.9859, 0.6643, 0.3203], ["O", 0.2013, 0.8414, 0.361], ["O", 0.8389, 0.273, 0.3419], ["O", 0.4258, 0.6687, 0.7428], ["O", 0.3698, 0.1348, 0.4018], ["O", 0.0308, 0.5031, 0.3659], ["O", 0.6728, 0.0786, 0.5924], ["O", 0.6681, 0.4701, 0.3192], ["O", 0.5902, 0.602, 0.541], ["O", 0.6636, 0.0512, 0.7814], ["Hf", 0.5814, 0.1438, 0.7393], ["O", 0.5185, 0.4717, 0.4024], ["O", 0.8157, 0.6243, 0.3924], ["Hf", 0.2091, 0.3744, 0.5906], ["O", 0.2624, 0.0819, 0.3013], ["O", 0.7655, 0.3064, 0.7672], ["H", 0.3734, 0.8446, 0.2528], ["H", 0.074, 0.5191, 0.241], ["H", 0.2077, 0.3573, 0.2273], ["H", 0.8338, 0.4629, 0.2309], ["H", 0.1082, 0.3809, 0.7237], ["H", 0.8028, 0.3932, 0.7502], ["H", 0.4265, 0.2213, 0.7918], ["H", 0.6675, 0.964, 0.9338]]}, "definitions": "The barrier for holes is the channel's valence edge less the insulator's, and that for electrons is the insulator's conduction edge less the channel's. By our own rule, the glass's valence edge passes over one filled level for every 20 anions, which in oxides usually puts it 0.2 to 0.7 eV under the highest, and with nitrogen can put it further. Its conduction edge passes over up to as many empty levels that are spread over fewer than ten atoms.", "run_times": ["r²SCAN and HSE06 on the channel in our DFT code, 2 runs (3 to 12 atoms): 10 to 58 s each on 16 vCPUs (AMD EPYC).", "melt, quench and vibrations of the glass with PET-MAD, 6 runs (99 atoms): 858 to 1,550 s each on 4 vCPUs (AMD EPYC, Intel Xeon).", "r²SCAN relaxation of the glass in our DFT code, 6 runs (99 atoms): 121 to 575 s each on 16 vCPUs (AMD EPYC, Intel Xeon).", "levels of the glass in our DFT code, once with HSE06 and twice with dielectric-dependent PBE0, 6 runs (99 atoms): 457 to 883 s each on 16 vCPUs (AMD EPYC, Intel Xeon).", "melt and quench of the film with PET-MAD, 16 runs (129 atoms): 1,407 to 2,046 s each on 4 vCPUs (AMD EPYC, Intel Xeon).", "relaxation of the sheet on the film with PET-MAD and D3, 16 runs (165 atoms): 597 to 823 s each on 4 vCPUs (AMD EPYC).", "r²SCAN+rVV10 relaxation of the stack in our DFT code, 16 runs (165 atoms): 107 to 408 s each on 16 vCPUs (AMD EPYC, Intel Xeon)."]}